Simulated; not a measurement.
{"formula": "NaTcO4", "space_group": "I4_1/a", "property": "infrared spectrum", "method": {"name": "r²SCAN, from the harmonic vibrations at Γ and the Born charges", "program": "dft", "known_error": "In our tests of r²SCAN on 200 measured infrared and Raman lines of 41 crystals, half of the frequencies were within 1.6% and nine in ten within 7%, soft ones worst, but no intensity was compared with a measurement."}, "notes": ["By symmetry, the optical modes are 3Ag + 5Bg + 5Eg, seen in Raman spectra alone; 4Au + 4Eu, seen in infrared spectra alone; and 3Bu, seen in neither.", "Only a few kinds of bond are examined in naming a mode's motion, so it may also stretch others.", "The lines are at their harmonic, transverse frequencies. Stability away from Γ wasn't calculated. Intensities are areas, averaged over directions and for a mole of the formula as it's written. A relative one has the largest as 100, and is null where symmetry forbids the line. Brackets give the direction of the field that is absorbed. Only the main shares of the kinetic energy are given.", "The remaining notes are on the crystal's structure and ground state.", "The gap in r²SCAN is typically 20 to 30% too narrow, by our tests."], "caution": "The crystal's structure or ground state is in some doubt; see the notes after the results.", "structure": {"origin_choice": 2, "cell": {"a": 5.305, "c": 11.659}, "sites": [["Na", "4a", 0, 0.25, 0.125], ["Tc", "4b", 0, 0.25, 0.625], ["O", "16f", 0.133, 0.0177, 0.7078]], "relaxed_in": "r²SCAN", "starting_structure": "a calculated one from the Open Quantum Materials Database"}, "values": {"infrared_active_lines": 8, "strongest_line_cm-1": 906, "its_intensity_km_per_mol": 1032, "total_intensity_km_per_mol": 2214, "highest_polar_longitudinal_frequency_cm-1": 966, "lines": [{"frequency_cm-1": 100, "symmetry": "Bg", "relative_intensity": null, "raman_active": true, "kinetic_energy": "Tc 66%, O 27%", "motion": "shifts TcO₄ groups"}, {"frequency_cm-1": 103, "symmetry": "Eu (⊥ c)", "relative_intensity": 0, "raman_active": false, "kinetic_energy": "O 92%", "motion": "turns TcO₄ groups"}, {"frequency_cm-1": 112, "symmetry": "Eg", "relative_intensity": null, "raman_active": true, "kinetic_energy": "Tc 61%, O 33%", "motion": "shifts TcO₄ groups"}, {"frequency_cm-1": 131, "symmetry": "Eg", "relative_intensity": null, "raman_active": true, "kinetic_energy": "Na 93%"}, {"frequency_cm-1": 133, "symmetry": "Eu (⊥ c)", "relative_intensity": 22, "raman_active": false, "kinetic_energy": "Na 81%"}, {"frequency_cm-1": 136, "symmetry": "Au (∥ c)", "relative_intensity": 7, "raman_active": false, "kinetic_energy": "Na 87%"}, {"frequency_cm-1": 149, "symmetry": "Bg", "relative_intensity": null, "raman_active": true, "kinetic_energy": "Na 92%"}, {"frequency_cm-1": 159, "symmetry": "Ag", "relative_intensity": null, "raman_active": true, "kinetic_energy": "O 100%", "motion": "turns TcO₄ groups"}, {"frequency_cm-1": 189, "symmetry": "Eg", "relative_intensity": null, "raman_active": true, "kinetic_energy": "O 96%", "motion": "turns TcO₄ groups"}, {"frequency_cm-1": 218, "symmetry": "Bu", "relative_intensity": null, "raman_active": false, "kinetic_energy": "O 100%", "motion": "turns TcO₄ groups"}, {"frequency_cm-1": 293, "symmetry": "Au (∥ c)", "relative_intensity": 9, "raman_active": false, "kinetic_energy": "O 82%, Tc 18%", "motion": "bends TcO₄ groups"}, {"frequency_cm-1": 321, "symmetry": "Bg", "relative_intensity": null, "raman_active": true, "kinetic_energy": "O 97%", "motion": "bends TcO₄ groups"}, {"frequency_cm-1": 322, "symmetry": "Eu (⊥ c)", "relative_intensity": 9, "raman_active": false, "kinetic_energy": "O 81%, Tc 19%", "motion": "bends TcO₄ groups"}, {"frequency_cm-1": 327, "symmetry": "Ag", "relative_intensity": null, "raman_active": true, "kinetic_energy": "O 100%", "motion": "bends TcO₄ groups"}, {"frequency_cm-1": 364, "symmetry": "Bu", "relative_intensity": null, "raman_active": false, "kinetic_energy": "O 100%", "motion": "bends TcO₄ groups"}, {"frequency_cm-1": 379, "symmetry": "Bg", "relative_intensity": null, "raman_active": true, "kinetic_energy": "O 94%", "motion": "bends TcO₄ groups"}, {"frequency_cm-1": 388, "symmetry": "Au (∥ c)", "relative_intensity": 0, "raman_active": false, "kinetic_energy": "O 97%", "motion": "bends TcO₄ groups"}, {"frequency_cm-1": 390, "symmetry": "Eg", "relative_intensity": null, "raman_active": true, "kinetic_energy": "O 90%", "motion": "bends TcO₄ groups"}, {"frequency_cm-1": 886, "symmetry": "Au (∥ c)", "relative_intensity": 67, "raman_active": false, "kinetic_energy": "O 82%, Tc 18%", "motion": "stretches Tc–O antisymmetrically"}, {"frequency_cm-1": 894, "symmetry": "Eg", "relative_intensity": null, "raman_active": true, "kinetic_energy": "O 79%, Tc 21%", "motion": "stretches Tc–O antisymmetrically"}, {"frequency_cm-1": 906, "symmetry": "Eu (⊥ c)", "relative_intensity": 100, "raman_active": false, "kinetic_energy": "O 79%, Tc 21%", "motion": "stretches Tc–O antisymmetrically"}, {"frequency_cm-1": 937, "symmetry": "Ag", "relative_intensity": null, "raman_active": true, "kinetic_energy": "O 100%", "motion": "stretches Tc–O symmetrically"}, {"frequency_cm-1": 939, "symmetry": "Bg", "relative_intensity": null, "raman_active": true, "kinetic_energy": "O 79%, Tc 21%", "motion": "stretches Tc–O antisymmetrically"}, {"frequency_cm-1": 941, "symmetry": "Bu", "relative_intensity": null, "raman_active": false, "kinetic_energy": "O 100%", "motion": "stretches Tc–O symmetrically"}]}, "ground_state": {"method": "r²SCAN", "program": "dft", "energy_above_hull_meV_per_atom": 0, "magnetic_order": "none"}, "notes_on_the_results": {"notes": ["The Born charges, as means over directions and each element's atoms, are 1.36 for Na, 3.58 for Tc and −1.23 for O. A line's dipole needn't follow from the mean Born charges, since their principal values run from −2.37 to −0.58 for O.", "The remaining notes are on the crystal's structure and ground state.", "Learned potentials relaxed some other structures of this formula and put them higher, and DFT didn't calculate them, so one may still be lower."]}, "run_times": {"this_property": ["r²SCAN DFPT Γ-point phonons, permittivity and Born charges with their ground state (12 atoms, 75 k-points, further k-points of its own for the field's response): 16 s on 16 vCPUs (AMD EPYC)."]}}